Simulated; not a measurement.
{"subject": "Diffusion of Sc along the coincidence interface of Cu(111) with Ta-terminated WC-type TaN(0001)", "series": ["Solutes and the host's own atoms diffusing along the coincidence interface of Cu(111) with Ta-terminated WC-type TaN(0001), in which the moving element changes", "Diffusion of Sc along interfaces of Cu (fcc), in which the liner or cap changes"], "method": "Plane-wave PAW r²SCAN, at a cutoff of 510 eV, with no spin–orbit coupling, zero-point energy, tunnelling or entropy. The periodic cell has 147 sites and one defect, 8.8 Å from its images. Its size is fixed, as are the atoms at its second interface, 14.7 Å away through the Cu and 11.0 Å on the other side. The perfect crystal's cell has 108 sites, and meshes that are about as dense. A learned potential proposed the defect's forms and the hops between them, some of several atoms at once, from 4.5 Å into the Cu, where heights are negative, to 1.0 Å beyond the interface. The guest wasn't tried on the sites of the TaN or inside that, where it may lie lower. An optimiser of ours then relaxed on r²SCAN's forces the forms that might be lowest, and the forms and saddles of the lowest routes, aiming at 0.03 eV/Å, on 6 k-points and with a Gaussian smearing of 0.25 eV. Those runs had no spin. It passed by those of the host's hops that the potential, corrected by the case's DFT results, put about 0.3 eV or more under their route's top. Hops in which atoms pass from site to site in a ring round the cell were left out. Each relaxed hop was traced from end to end, in steps that move no atom by more than about 1 Å, so a short one may have no points but its ends and its top. No frequencies were calculated. Each energy is a single point on 33 k-points, with a search for lower electronic states, extrapolated from a smearing of 0.15 eV. There the program solves a few k-points and interpolates to the rest, and the search's trials take a coarser mesh. The other methods are such single points on r²SCAN's deciding structures, on 33 k-points, scaled to their own volume of Cu: PBEsol (480 eV, lengths × 0.9964) and RPBE (480 eV, lengths × 1.0269). Lengths, charges and moments are r²SCAN's. A route is a chain of hops that carries Sc on without end, at least partly along the named direction, and its migration barrier is its highest point over that defect's lowest form. A guest and its vacancy or extra atom travel together, within about half the cell's width, so routes on which they part are left out. Each activation energy counts from the lowest state in its own cell, so where the interface binds the mover it can have a higher one than the crystal and still carry more. An activation energy adds the cost of forming that defect from the lowest state of Sc in the same cell, with the host's atoms taken from or given to the perfect crystal.", "known_errors": "In random cases without a gap, a second search, twice as hard and on another potential, changed the easiest direction's value by 0.03 eV on average (2% of the mean value), and by over 0.1 eV in 4 of 32, and the other direction's by 0.02 eV on average (1% of the mean value), and by over 0.1 eV in 3 of 32. In tests, mostly of metals' grain boundaries, a new search in a cell of about twice the area changed the easiest direction's value by 0.15 eV on average (8% of the mean value), and by over 0.1 eV in 7 of 12, and the other direction's by 0.13 eV on average (6% of the mean value), and by over 0.1 eV in 3 of 11. One ordered boundary or interface at 0 K isn't a real one, which is more disordered and has many routes.", "lab_check": "This sort missed its lab check, of activation energies along wires' interfaces. Differences between liners or caps were off by 0.39 eV, or 128% of their measured size. Real liners and caps are often amorphous, and ours are crystals.", "clean_interface": {"method": "r²SCAN", "surface_cells_of_wire_and_partner": [4, 3], "angle_between_their_shortest_lattice_vectors_deg": 30.0, "wire_strain_percent": 0, "partner_principal_strains_percent": [-0.6, -0.6], "wire_thickness_A": 14.7, "partner_thickness_A": 11.0, "wire_atoms_in_a_full_layer": 12, "wire_atoms_added_at_the_interface": 0, "wires_outer_layers": [{"atoms": 12, "spacing_from_the_partners_first_layer_A": 2.31}], "pairs_across_the_interface": {"Cu-N": {"shortest_A": 3.84}, "Cu-Ta": {"shortest_A": 2.54, "within_3.62_A": {"pairs_per_nm2": 54.2, "mean_A": 2.9}}}, "work_of_separation_J_m2": 3.86, "work_of_parting_one_layer_within_the_wire_J_m2": 3.1, "found_by": "learned potentials' searches over translations and the number of the wire's atoms, with the lowest forms relaxed in r²SCAN. The orientation and termination were chosen, and the interface was kept sharp."}, "in_the_perfect_crystal": [{"defect": "Sc on a site", "searched": {"PET-MAD": {"starts": 5, "forms": 1}, "r²SCAN": {"forms": 1}}, "forms": [{"form": "A", "Sc": {"neighbours_A": {"Cu": [2.61, 2.61, 2.61, 2.61, 2.62, 2.62, 2.62, 2.62, 2.62, 2.62, 2.62, 2.62]}, "next_atom_beyond_those_A": 3.56, "Voronoi_volume_A3": 12.7, "from_the_nearest_Cu_site_A": 0.0, "Bader_charge_e": 1.51}, "over_the_lowest_form_eV": {"r²SCAN": 0.0}}], "lowest_form_over_the_lowest_state_of_Sc_here_eV": {"r²SCAN": 0.0, "PBEsol": 0.0, "RPBE": 0.0}}, {"defect": "Sc in place of Cu, with one Cu vacancy", "searched": {"PET-MAD": {"starts": 20, "forms": 6, "paths": 9}, "r²SCAN": {"forms": 2, "paths": 2}}, "forms": [{"form": "A", "Sc": {"neighbours_A": {"Cu": [2.54, 2.55, 2.55, 2.55, 2.62, 2.62, 2.74, 2.74, 2.74, 2.74, 2.85]}, "next_atom_beyond_those_A": 3.24, "Voronoi_volume_A3": 14.4, "from_the_nearest_Cu_site_A": 0.36, "Bader_charge_e": 1.55}, "emptiest_Cu_site_before_it_was_emptied": {"neighbours_A": {"Cu": [2.53, 2.53, 2.53, 2.53, 2.53, 2.53, 2.53, 2.53, 2.53, 2.53, 2.53, 2.53]}, "next_atom_beyond_those_A": 3.58, "Voronoi_volume_A3": 11.4}, "nearest_atom_to_that_site_now_A": 2.17, "Sc_to_that_A": 2.17, "over_the_lowest_form_eV": {"r²SCAN": 0.0}}, {"form": "B", "Sc": {"neighbours_A": {"Cu": [2.6, 2.61, 2.61, 2.61, 2.61, 2.62, 2.62, 2.62, 2.62, 2.62, 2.63, 2.63]}, "next_atom_beyond_those_A": 3.54, "Voronoi_volume_A3": 12.7, "from_the_nearest_Cu_site_A": 0.02, "Bader_charge_e": 1.51}, "emptiest_Cu_site_before_it_was_emptied": {"neighbours_A": {"Cu": [2.53, 2.53, 2.53, 2.53, 2.53, 2.53, 2.53, 2.53, 2.53, 2.53, 2.53, 2.53]}, "next_atom_beyond_those_A": 3.58, "Voronoi_volume_A3": 11.4}, "nearest_atom_to_that_site_now_A": 2.43, "Sc_to_that_A": 4.36, "over_the_lowest_form_eV": {"r²SCAN": 0.23}}], "lowest_form_over_the_lowest_state_of_Sc_here_eV": {"r²SCAN": 0.9, "PBEsol": 1.0, "RPBE": 0.81}, "main_hops": [{"hop": 1, "between_forms": ["A", "A"], "atoms_that_move_A": [["Sc", 1.8]], "Sc_at_the_top": {"neighbours_A": {"Cu": [2.46, 2.46, 2.46, 2.47, 2.79, 2.8, 2.8, 2.8]}, "next_atom_beyond_those_A": 3.28, "Voronoi_volume_A3": 15.5, "Bader_charge_e": 1.57}, "top_over_its_two_ends_eV": {"r²SCAN": [0.23, 0.23]}, "top_over_the_lowest_form_eV": {"r²SCAN": 0.23}}, {"hop": 2, "between_forms": ["A", "B"], "atoms_that_move_A": [["Cu", 2.41]], "Cu_at_the_top": {"neighbours_A": {"Cu": [2.33, 2.34, 2.34, 2.35]}, "next_atom_beyond_those_A": 2.7, "Voronoi_volume_A3": 14.4, "Bader_charge_e": 0.0}, "top_over_its_two_ends_eV": {"r²SCAN": [0.72, 0.5]}, "top_over_the_lowest_form_eV": {"r²SCAN": 0.72}}], "lowest_route_in_any_direction": {"hops_in_a_repeat": 7, "repeat_A": 2.53, "highest_hop": 2, "migration_barrier_eV": {"r²SCAN": 0.72, "PBEsol": 0.74, "RPBE": 0.61}}}, {"defect": "Sc as an interstitial, or on a site beside an interstitial Cu atom", "not_calculated": "The learned potential put this defect's forms, and any routes that it found, over 1 eV above another's."}], "at_the_interface": [{"defect": "Sc on a site", "searched": {"PET-MAD": {"starts": 20, "forms": 4}, "r²SCAN": {"forms": 3}}, "forms": [{"form": "A", "Sc": {"height_A": -3.22, "neighbours_A": {"Cu": [2.57, 2.57, 2.57, 2.63, 2.63, 2.63, 2.64, 2.64, 2.64, 2.64, 2.64, 2.64]}, "next_atom_beyond_those_A": 3.55, "Voronoi_volume_A3": 12.7, "from_the_nearest_Cu_site_A": 0.02, "Bader_charge_e": 1.51}, "over_the_lowest_form_eV": {"r²SCAN": 0.0}}, {"form": "B", "Sc": {"height_A": -3.18, "neighbours_A": {"Cu": [2.57, 2.58, 2.59, 2.6, 2.61, 2.62, 2.63, 2.64, 2.66, 2.66, 2.67, 2.69]}, "next_atom_beyond_those_A": 3.36, "Voronoi_volume_A3": 12.8, "from_the_nearest_Cu_site_A": 0.08, "Bader_charge_e": 1.52}, "over_the_lowest_form_eV": {"r²SCAN": 0.08}}], "lowest_form_over_the_lowest_state_of_Sc_here_eV": {"r²SCAN": 0.0, "PBEsol": 0.0, "RPBE": 0.0}}, {"defect": "Sc in place of Cu, with one Cu vacancy", "searched": {"PET-MAD": {"starts": 96, "forms": 61, "paths": 151}, "r²SCAN": {"forms": 8, "paths": 5, "further_tops_looked_at": 4}}, "forms": [{"form": "A", "Sc": {"height_A": -2.82, "neighbours_A": {"Cu": [2.57, 2.59, 2.6, 2.61, 2.63, 2.66, 2.71, 2.74, 2.8, 2.82, 2.83, 2.88, 2.92, 2.92]}, "next_atom_beyond_those_A": 3.72, "Voronoi_volume_A3": 13.7, "from_the_nearest_Cu_site_A": 0.45, "Bader_charge_e": 1.57}, "emptiest_Cu_site_before_it_was_emptied": {"height_A": -1.12, "neighbours_A": {"Cu": [2.36, 2.36, 2.36, 2.57, 2.57, 2.57, 2.7, 2.7, 2.7], "Ta": [2.82, 2.82, 2.82]}, "next_atom_beyond_those_A": 3.6, "Voronoi_volume_A3": 12.3}, "nearest_atom_to_that_site_now_A": 1.47, "Sc_to_that_A": 4.06, "host_atoms_well_off_their_sites": 3, "over_the_lowest_form_eV": {"r²SCAN": 0.0}}, {"form": "B", "Sc": {"height_A": -2.83, "neighbours_A": {"Cu": [2.58, 2.59, 2.59, 2.62, 2.64, 2.67, 2.72, 2.73, 2.79, 2.82, 2.85, 2.88, 2.91, 2.93]}, "next_atom_beyond_those_A": 3.74, "Voronoi_volume_A3": 13.7, "from_the_nearest_Cu_site_A": 0.44, "Bader_charge_e": 1.57}, "emptiest_Cu_site_before_it_was_emptied": {"height_A": -1.16, "neighbours_A": {"Cu": [2.36, 2.48, 2.54, 2.54, 2.54, 2.55, 2.55, 2.61, 2.7], "Ta": [2.54]}, "next_atom_beyond_those_A": 3.12, "Voronoi_volume_A3": 12.6}, "nearest_atom_to_that_site_now_A": 1.37, "Sc_to_that_A": 3.57, "host_atoms_well_off_their_sites": 8, "over_the_lowest_form_eV": {"r²SCAN": 0.02}}, {"form": "C", "Sc": {"height_A": -1.32, "neighbours_A": {"Cu": [2.44, 2.59, 2.64, 2.71, 2.8, 2.83, 2.91, 2.97, 3.0], "Ta": [2.82, 3.01]}, "next_atom_beyond_those_A": 3.37, "Voronoi_volume_A3": 16.1, "from_the_nearest_Cu_site_A": 0.49, "Bader_charge_e": 1.49}, "emptiest_Cu_site_before_it_was_emptied": {"height_A": -1.16, "neighbours_A": {"Cu": [2.36, 2.48, 2.54, 2.54, 2.54, 2.55, 2.55, 2.61, 2.7], "Ta": [2.54]}, "next_atom_beyond_those_A": 3.12, "Voronoi_volume_A3": 12.6}, "nearest_atom_to_that_site_now_A": 1.25, "Sc_to_that_A": 2.1, "host_atoms_well_off_their_sites": 1, "over_the_lowest_form_eV": {"r²SCAN": 0.56}}, {"form": "D", "Sc": {"height_A": -1.27, "neighbours_A": {"Cu": [2.52, 2.53, 2.56, 2.64, 2.72, 2.73, 2.74, 2.78, 2.79], "Ta": [2.67]}, "next_atom_beyond_those_A": 3.28, "Voronoi_volume_A3": 14.5, "from_the_nearest_Cu_site_A": 0.25, "Bader_charge_e": 1.45}, "emptiest_Cu_site_before_it_was_emptied": {"height_A": -1.16, "neighbours_A": {"Cu": [2.36, 2.48, 2.54, 2.54, 2.54, 2.55, 2.55, 2.61, 2.7], "Ta": [2.54]}, "next_atom_beyond_those_A": 3.12, "Voronoi_volume_A3": 12.6}, "nearest_atom_to_that_site_now_A": 1.45, "Sc_to_that_A": 4.94, "host_atoms_well_off_their_sites": 1, "over_the_lowest_form_eV": {"r²SCAN": 0.61}}], "lowest_form_over_the_lowest_state_of_Sc_here_eV": {"r²SCAN": 0.07, "PBEsol": 0.16, "RPBE": 0.05}, "main_hops": [{"hop": 1, "between_forms": ["D", "one that isn't listed"], "atoms_that_move_A": [["Cu", 2.03], ["Sc", 1.94], ["Cu", 1.09], ["Cu", 1.09], ["Cu", 1.07], ["Cu", 0.84]], "Sc_at_the_top": {"height_A": -1.29, "neighbours_A": {"Cu": [2.44, 2.65, 2.65, 2.66, 2.74, 2.8, 2.83, 2.98, 3.01, 3.21], "Ta": [2.73, 3.11]}, "next_atom_beyond_those_A": 3.54, "Voronoi_volume_A3": 15.5, "Bader_charge_e": 1.48}, "top_over_the_lowest_form_eV": {"r²SCAN": 0.94}}, {"hop": 2, "between_forms": ["D", "C"], "atoms_that_move_A": [["Cu", 2.16], ["Sc", 1.96], ["Cu", 1.09], ["Cu", 0.97]], "Sc_at_the_top": {"height_A": -1.3, "neighbours_A": {"Cu": [2.45, 2.62, 2.65, 2.66, 2.72, 2.74, 2.89, 2.92, 2.92, 2.94], "Ta": [2.68]}, "next_atom_beyond_those_A": 3.26, "Voronoi_volume_A3": 15.0, "Bader_charge_e": 1.47}, "top_over_its_two_ends_eV": {"r²SCAN": [0.41, 0.46]}, "top_over_the_lowest_form_eV": {"r²SCAN": 1.02}}, {"hop": 3, "between_forms": ["one that isn't listed", "one that isn't listed"], "atoms_that_move_A": [["Cu", 2.23], ["Cu", 1.97], ["Sc", 1.04], ["Cu", 0.83]], "Sc_at_the_top": {"height_A": -1.29, "neighbours_A": {"Cu": [2.44, 2.64, 2.65, 2.65, 2.82, 2.86, 2.89, 2.99], "Ta": [2.82, 2.96]}, "next_atom_beyond_those_A": 3.28, "Voronoi_volume_A3": 16.1, "Bader_charge_e": 1.49}, "top": "A saddle that converged only to 0.24 eV/Å.", "top_over_the_lowest_form_eV": {"r²SCAN": 1.02}}], "lowest_route_along_[-101]": {"highest_hop": 3, "migration_barrier_eV": {"r²SCAN": 1.02, "PBEsol": 1.07, "RPBE": 0.92}}, "lowest_route_along_[1-21]": {"highest_hop": 3, "migration_barrier_eV": {"r²SCAN": 1.02, "PBEsol": 1.07, "RPBE": 0.92}}}, {"defect": "Sc as an interstitial, or on a site beside an interstitial Cu atom", "no_result": "No form of it was relaxed at the interface in an otherwise unchanged host."}], "result": {"in the perfect crystal": {"carried_in_r²SCAN_by": "Sc in place of Cu, with one Cu vacancy", "activation_energy_eV": {"r²SCAN": 1.62, "PBEsol": 1.74, "RPBE": 1.42}}, "along [-101]": {"carried_in_r²SCAN_by": "Sc in place of Cu, with one Cu vacancy", "activation_energy_eV": {"r²SCAN": 1.09, "PBEsol": 1.23, "RPBE": 0.97}}, "along [1-21]": {"carried_in_r²SCAN_by": "Sc in place of Cu, with one Cu vacancy", "activation_energy_eV": {"r²SCAN": 1.09, "PBEsol": 1.23, "RPBE": 0.97}}, "segregation_energy_eV_negative_if_bound": {"r²SCAN": -0.07, "PBEsol": -0.05, "RPBE": -0.16}, "easiest_top_over_the_lowest_state_in_the_perfect_crystal_eV": {"r²SCAN": 1.02, "PBEsol": 1.18, "RPBE": 0.81}, "easiest_direction_less_the_perfect_crystal_eV": {"r²SCAN": -0.53, "PBEsol": -0.5, "RPBE": -0.45}, "agreement": "The methods agree on the sign. In r²SCAN, PBEsol and RPBE the activation energy is lower along the interface. They span 0.08 eV, or 15% of the largest.", "with_the_segregation_energy_counted": {"about": "That difference plus the segregation energy is the change in the activation energy of the flux of Sc, while it's dilute and in equilibrium with the perfect crystal. A strongly bound one soon fills its sites, and then gains less.", "easiest_direction_less_the_perfect_crystal_eV": {"r²SCAN": -0.6, "PBEsol": -0.56, "RPBE": -0.61}, "agreement": "The methods agree on the sign. In r²SCAN, PBEsol and RPBE that flux has a lower activation energy along the interface. They span 0.05 eV, or 8% of the largest."}, "log10_rates": {"about": "The common logarithm of (kT/h) exp(−E/kT), per second, with that activation energy as E. The prefactor is assumed, and entropies and correlation are left out, so it may be off by a few powers of ten.", "at_100_C": {"easiest direction": {"r²SCAN": -1.8, "PBEsol": -3.7, "RPBE": -0.2, "spread": 3.5}, "perfect crystal": {"r²SCAN": -9.0, "PBEsol": -10.6, "RPBE": -6.3, "spread": 4.3}}, "at_400_C": {"easiest direction": {"r²SCAN": 5.0, "PBEsol": 3.9, "RPBE": 5.9, "spread": 2.0}, "perfect crystal": {"r²SCAN": 1.0, "PBEsol": 0.1, "RPBE": 2.5, "spread": 2.4}}}}, "structures": {"of": "Sc in place of Cu, with one Cu vacancy, at the interface, relaxed in r²SCAN", "cell_A": [[7.5849, 4.3791, 0.0], [-7.5849, 4.3791, 0.0], [0.0, 0.0, 25.7241]], "interface_at_z_A": 12.86, "symbols": "N N N Ta Ta Ta N N N Ta Ta Ta N N N Ta Ta Ta Cu Cu Cu Cu Cu Cu Cu Cu Cu Cu Cu Cu Ta Ta Ta N N N Ta Ta Ta N N N Ta Ta Ta Ta Ta Ta N N N Ta Ta Ta N N N Ta Ta Ta Ta Ta Ta N N N Ta Ta Ta N N N Ta Ta Ta Cu Cu Cu Cu Cu Cu Cu Cu Cu Cu Cu Cu Cu Cu Cu Cu Cu Cu Cu Cu Cu Cu Cu Cu Cu Cu Cu Cu Cu Cu Cu Cu Cu Cu Cu Cu Cu Cu Cu Cu Cu Cu Cu Cu Cu Cu Cu Cu Cu Cu Cu Cu Cu Cu Cu Cu Cu Cu Cu Cu Cu Cu Cu Cu Cu Cu Cu Cu Cu Cu Sc", "lowest_form_A": [[2.48, 4.38, 21.23], [2.49, 1.46, 21.23], [-0.05, 2.93, 21.23], [1.62, 0.02, 22.7], [4.19, 1.46, 22.7], [1.63, 2.9, 22.7], [-0.05, 8.76, 21.23], [-0.04, 5.84, 21.23], [-2.58, 7.31, 21.23], [-0.9, 4.4, 22.7], [1.66, 5.84, 22.7], [-0.9, 7.28, 22.7], [5.01, 8.76, 21.23], [5.01, 5.84, 21.23], [2.48, 7.31, 21.23], [4.15, 4.4, 22.7], [6.72, 5.84, 22.7], [4.15, 7.28, 22.7], [0.8, 1.46, 24.98], [-0.38, 3.5, 25.01], [2.15, 3.8, 25.01], [3.15, 1.46, 25.01], [-1.73, 5.84, 24.98], [-2.91, 7.88, 25.01], [-0.38, 8.18, 25.01], [0.62, 5.84, 25.01], [3.32, 5.84, 24.98], [2.14, 7.88, 25.01], [4.68, 8.18, 25.01], [5.68, 5.84, 25.01], [1.64, -0.04, 13.98], [4.2, 1.46, 14.04], [1.66, 2.9, 13.93], [2.48, 4.37, 15.48], [2.48, 1.44, 15.46], [-0.04, 2.92, 15.44], [1.64, -0.0, 16.9], [4.16, 1.46, 16.91], [1.64, 2.91, 16.89], [5.01, -0.0, 18.36], [2.48, 1.46, 18.35], [-0.04, 2.92, 18.35], [1.64, 0.0, 19.8], [4.16, 1.46, 19.8], [1.64, 2.92, 19.8], [-0.89, 4.4, 14.02], [1.64, 5.83, 14.06], [-0.9, 7.28, 14.03], [-0.06, 8.76, 15.46], [-0.05, 5.84, 15.5], [-2.58, 7.3, 15.5], [-0.89, 4.37, 16.91], [1.64, 5.83, 16.92], [-0.89, 7.3, 16.91], [2.48, 4.37, 18.36], [-0.05, 5.84, 18.36], [-2.58, 7.3, 18.36], [-0.89, 4.38, 19.8], [1.64, 5.84, 19.81], [-0.89, 7.3, 19.8], [4.16, 4.38, 14.04], [6.67, 5.86, 13.96], [4.16, 7.29, 14.04], [5.01, 8.75, 15.5], [5.01, 5.84, 15.49], [2.48, 7.29, 15.5], [4.17, 4.38, 16.92], [6.7, 5.84, 16.89], [4.17, 7.3, 16.92], [7.54, 4.38, 18.35], [5.01, 5.84, 18.36], [2.48, 7.3, 18.36], [4.17, 4.38, 19.81], [6.7, 5.84, 19.8], [4.17, 7.3, 19.81], [2.03, 0.72, 1.38], [0.83, 2.93, 1.38], [3.32, 2.94, 1.36], [4.57, 0.78, 1.37], [3.32, 0.03, 3.44], [2.06, 2.22, 3.45], [-0.46, 2.23, 3.45], [0.78, 0.04, 3.45], [0.8, 1.51, 5.54], [-0.47, 3.7, 5.51], [2.05, 3.69, 5.52], [3.32, 1.5, 5.52], [2.06, 0.79, 7.63], [0.77, 2.99, 7.64], [3.32, 2.98, 7.58], [4.58, 0.77, 7.55], [3.36, -0.02, 9.64], [-0.57, 2.2, 9.8], [0.79, 0.0, 9.74], [2.35, 4.66, 11.84], [3.14, 0.79, 11.86], [0.68, 1.19, 11.86], [0.06, 3.58, 11.78], [-0.49, 5.1, 1.37], [-1.7, 7.31, 1.37], [0.79, 7.32, 1.36], [2.04, 5.16, 1.37], [0.79, 4.41, 3.44], [-0.47, 6.6, 3.43], [-3.0, 6.6, 3.43], [-1.74, 4.41, 3.43], [-1.74, 5.88, 5.48], [-3.01, 8.07, 5.48], [-0.47, 8.08, 5.5], [0.79, 5.89, 5.5], [-0.47, 5.19, 7.55], [-1.74, 7.36, 7.52], [0.79, 7.37, 7.57], [2.05, 5.16, 7.58], [0.76, 4.59, 9.68], [-0.52, 6.7, 9.61], [-2.94, 6.56, 9.59], [-1.67, 4.43, 9.61], [-0.95, 8.28, 11.7], [0.47, 6.23, 11.79], [-1.81, 5.79, 11.74], [-3.41, 7.49, 11.79], [4.56, 5.1, 1.37], [3.36, 7.31, 1.37], [5.85, 7.32, 1.36], [7.1, 5.17, 1.37], [5.85, 4.41, 3.42], [4.59, 6.59, 3.43], [2.06, 6.61, 3.43], [3.3, 4.41, 3.43], [3.31, 5.88, 5.48], [2.06, 8.08, 5.5], [4.59, 8.07, 5.5], [5.86, 5.88, 5.5], [4.58, 5.18, 7.53], [3.31, 7.34, 7.54], [5.85, 7.35, 7.58], [7.14, 5.18, 7.62], [5.79, 4.46, 9.57], [4.57, 6.67, 9.62], [2.03, 6.63, 9.63], [3.4, 4.54, 9.64], [5.17, 7.91, 11.75], [4.79, 5.56, 11.8], [2.73, 7.18, 11.86], [2.08, 2.37, 10.04]], "top_of_the_easiest_route_A": [[2.48, 4.38, 21.23], [2.49, 1.46, 21.23], [-0.05, 2.93, 21.23], [1.62, 0.02, 22.7], [4.19, 1.46, 22.7], [1.63, 2.9, 22.7], [-0.05, 8.76, 21.23], [-0.04, 5.84, 21.23], [-2.58, 7.31, 21.23], [-0.9, 4.4, 22.7], [1.66, 5.84, 22.7], [-0.9, 7.28, 22.7], [5.01, 8.76, 21.23], [5.01, 5.84, 21.23], [2.48, 7.31, 21.23], [4.15, 4.4, 22.7], [6.72, 5.84, 22.7], [4.15, 7.28, 22.7], [0.8, 1.46, 24.98], [-0.38, 3.5, 25.01], [2.15, 3.8, 25.01], [3.15, 1.46, 25.01], [-1.73, 5.84, 24.98], [-2.91, 7.88, 25.01], [-0.38, 8.18, 25.01], [0.62, 5.84, 25.01], [3.32, 5.84, 24.98], [2.14, 7.88, 25.01], [4.68, 8.18, 25.01], [5.68, 5.84, 25.01], [1.64, 0.04, 14.03], [4.2, 1.48, 14.01], [1.66, 2.91, 14.06], [2.48, 4.4, 15.5], [2.5, 1.48, 15.5], [-0.04, 2.96, 15.48], [1.64, 0.02, 16.92], [4.17, 1.48, 16.91], [1.65, 2.94, 16.92], [5.01, 0.02, 18.36], [2.48, 1.48, 18.36], [-0.04, 2.94, 18.36], [1.64, 0.01, 19.81], [4.17, 1.47, 19.81], [1.64, 2.93, 19.81], [-0.87, 4.45, 13.98], [1.67, 5.9, 14.03], [-0.92, 7.37, 13.99], [-0.05, 8.79, 15.49], [-0.04, 5.88, 15.47], [-2.57, 7.32, 15.49], [-0.89, 4.4, 16.9], [1.64, 5.87, 16.91], [-0.89, 7.32, 16.9], [2.48, 4.39, 18.36], [-0.04, 5.86, 18.35], [-2.57, 7.31, 18.36], [-0.89, 4.39, 19.8], [1.64, 5.85, 19.81], [-0.89, 7.31, 19.8], [4.14, 4.42, 14.04], [6.7, 5.89, 14.04], [4.16, 7.32, 14.03], [5.03, 8.78, 15.48], [5.01, 5.86, 15.5], [2.49, 7.33, 15.5], [4.17, 4.4, 16.92], [6.7, 5.86, 16.91], [4.17, 7.32, 16.91], [7.54, 4.39, 18.36], [5.01, 5.86, 18.36], [2.48, 7.32, 18.36], [4.17, 4.39, 19.81], [6.69, 5.85, 19.81], [4.17, 7.31, 19.81], [2.02, 0.65, 1.36], [0.82, 2.86, 1.36], [3.31, 2.87, 1.35], [4.56, 0.72, 1.36], [3.3, -0.1, 3.42], [2.04, 2.08, 3.42], [-0.48, 2.1, 3.41], [0.77, -0.1, 3.43], [0.77, 1.29, 5.47], [-0.5, 3.5, 5.44], [2.03, 3.51, 5.47], [3.28, 1.31, 5.49], [2.01, 0.52, 7.58], [0.76, 2.68, 7.46], [3.27, 2.73, 7.55], [4.53, 0.54, 7.55], [3.26, -0.22, 9.64], [1.97, 2.01, 9.62], [-0.5, 1.89, 9.63], [0.76, -0.3, 9.73], [3.0, 1.29, 11.75], [0.69, 1.02, 11.78], [-0.73, 2.98, 11.78], [-0.51, 5.03, 1.35], [-1.71, 7.24, 1.36], [0.78, 7.25, 1.36], [2.03, 5.1, 1.36], [0.77, 4.29, 3.41], [-0.49, 6.46, 3.42], [-3.03, 6.48, 3.42], [-1.76, 4.28, 3.41], [-1.79, 5.7, 5.44], [-3.04, 7.89, 5.48], [-0.5, 7.88, 5.5], [0.77, 5.7, 5.47], [-0.56, 4.94, 7.43], [-1.8, 7.1, 7.53], [0.76, 7.1, 7.58], [2.04, 4.94, 7.52], [0.65, 4.13, 9.32], [-0.53, 6.3, 9.56], [-3.09, 6.3, 9.64], [-1.75, 4.16, 9.6], [-1.61, 9.28, 11.78], [0.33, 6.82, 11.78], [-1.73, 5.78, 11.71], [-3.3, 7.63, 11.74], [4.55, 5.03, 1.36], [3.35, 7.24, 1.36], [5.84, 7.25, 1.35], [7.09, 5.1, 1.36], [5.83, 4.28, 3.42], [4.58, 6.46, 3.42], [2.04, 6.48, 3.42], [3.29, 4.28, 3.42], [3.3, 5.7, 5.48], [2.03, 7.88, 5.5], [4.56, 7.88, 5.48], [5.84, 5.69, 5.48], [4.57, 4.94, 7.53], [3.3, 7.11, 7.58], [5.84, 7.1, 7.54], [7.08, 4.89, 7.57], [5.8, 4.07, 9.59], [4.61, 6.38, 9.64], [2.02, 6.31, 9.7], [3.33, 4.18, 9.59], [4.68, 8.19, 11.7], [3.76, 5.74, 11.79], [2.41, 7.68, 11.82], [1.58, 4.25, 11.58]]}, "run_times": ["search for forms and paths on the learned potential PET-MAD, 26 runs (107 to 148 atoms): 3 to 2,975 s each on 8 vCPUs (AMD EPYC, Intel Xeon).", "search for forms and paths on the learned potential PET-MAD, 3 runs (146 to 148 atoms): 5 to 2,683 s each on 16 vCPUs (AMD EPYC).", "force constants on the learned potential PET-MAD, from which DFT's optimiser starts, 16 runs (146 to 148 atoms): 49 to 290 s each on 8 vCPUs (AMD EPYC, Intel Xeon).", "r²SCAN relaxations of forms, paths and saddles in the DFT code, 24 runs (146 to 148 atoms): 11 to 338 s each on one H100.", "r²SCAN single point, with a search for lower electronic states, in the DFT code, 15 runs (107 to 147 atoms): 37 to 70 s each on one H100.", "PBEsol stresses of the perfect crystal, for its lattice, in the DFT code (1 atoms): 4 s on 16 vCPUs (AMD EPYC).", "PBEsol single point, with a search for lower electronic states, in the DFT code, 9 runs (107 to 147 atoms): 24 to 37 s each on one H100.", "RPBE stresses of the perfect crystal, for its lattice, in the DFT code (1 atoms): 5 s on 16 vCPUs (AMD EPYC).", "RPBE single point, with a search for lower electronic states, in the DFT code, 9 runs (107 to 147 atoms): 25 to 48 s each on one H100.", "r²SCAN single point, with a search for lower electronic states, in the DFT code (147 atoms): 59 s on one H200.", "PBEsol single point, with a search for lower electronic states, in the DFT code (147 atoms): 34 s on one H200.", "RPBE single point, with a search for lower electronic states, in the DFT code (147 atoms): 35 s on one H200.", "r²SCAN relaxations of forms, paths and saddles in the DFT code, 5 runs (107 to 108 atoms): 211 to 590 s each on 8 vCPUs (AMD EPYC 9755)."]}